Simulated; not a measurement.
{"subject": "A step of wet etching: the Ge–Si bond of Ge(SiH₃)(OH)₂–SiH₃, attacked in water by HF₂⁻, with 6 further water molecules", "context": "The cluster is a free molecule that stands for one site of SiGe, with no lattice to hold it. The etchant is met in buffered and dilute HF. Clusters and etchants are crossed systematically, so this needn't be a workable etch, and one step's rate isn't a film's etch rate.", "cluster_smiles": "[OH][Ge:1]([OH])([SiH3])[SiH3:2]", "etchant_smiles": "[F-:3].F", "numbered_atoms": "1 is the centre, 2 leaves it, and 3 or an atom like it attacks. Protons on N, O, S and halogens are free to move, so the names are of the starting forms.", "total_charge": -1, "method": {"search": "A learned potential (OrbMol-v2), with a correction for the solvent that we fitted to DFT, searched at random for the complexes, intermediates and saddles, with protons passing directly or by way of the other molecules. It kept only paths on which the named etchant breaks the named bond, though a water may bind the centre too, and which leave the cluster's other bonds whole. So an attack by another of the molecules, on another bond or on a capping group may be faster. Most of that search ran on a quicker network that we taught to copy the potential, which then refined the lowest. All structures are closed shells, so no path by way of radicals, or of the solid's own electrons and holes, was searched.", "structures_and_vibrations": "B3LYP-D4 in PySCF, in a C-PCM continuum of water with SMD's radii (but at least 2 Å for metals), then converged the lowest candidates, followed each saddle downhill to both its ends by relaxations in short steps, and gave the vibrations, by differences of its forces. Its basis is def2-SVP on H to F, and def2-TZVP on heavier atoms without the main groups' f functions, with diffuse functions on N, chalcogens and halogens. Every structure, vibration and energy here is from DFT or beyond. ", "energies": "Final energies are single points by PySCF, in the def2-TZVPD basis with density fitting, in SMD's continuum of water at 25 °C, with SMD18's radii for Br and I and at least 2 Å for each metal. Elements past Kr have def2's scalar-relativistic core potentials, and there is no other relativity, no spin–orbit coupling and no counterpoise correction. The second continuum is C-PCM, with 1.2 times the van der Waals radii (1.32 Å for H, and at least 2.4 Å for metals) and no surface tensions. The values in a vacuum are on the same structures. There most ions with two or more negative charges don't bind their last electrons, which only the basis holds in. CCSD(T) is a composite estimate of its basis limit in a vacuum, with ωB97M-V's solvation energy added: Hartree–Fock in quadruple zeta, MP2's correlation extrapolated from triple and quadruple zeta (both by PySCF), and Psi4's DLPNO-CCSD(T) less its local MP2 in triple zeta, with its normal cut-offs, but for a tight one on pairs and looser ones on triples. The bases are jun-cc-pV(n+d)Z for H, B to F and Al to Cl, cc-pwCVnZ for the d block, and aug-cc-pwCVnZ less its highest diffuse shell for the heavier p block, with core potentials from Cu on. The d block's outer cores and the heavier p block's d shells are correlated, and other cores are frozen. On 14 small reactions of ours, the local approximation was 0.014 eV (0.6% of their mean size) from canonical CCSD(T) on average, and at most 0.04 eV (3%), and bound every complex a little too weakly.", "charges_and_bond_orders": "Charges, Wiberg's bond orders (both in intrinsic atomic orbitals) and frontier levels are ωB97M-V's in SMD. Atoms are numbered by their lines in that point's own structure, and angles are in degrees.", "free_energies": "A free energy adds to each method's energy the zero-point and thermal terms of a rigid rotor and harmonic oscillator, with Grimme's free-rotor entropy for soft modes, at 1 mol/L. Each state is the lowest arrangement that was found for it, with no symmetry number or entropy of conformers, so values are for one bond. Changes of conformer and of hydrogen bonds, the moves of protons away from an intermediate's centre or within the reactants' and products' complexes, and a metal's uptake of water are all taken to be fast.", "barriers_and_rates": "The barrier is the largest rise in free energy along the path, from the separate reactants, their complex, or any intermediate that is reached before that rise's top. B3LYP-D4, with estimated thermal terms, judges which minima off the path are so reached. But where such a minimum seemed deep enough to raise the barrier, and its way in lay within about 30 kJ/mol of that top, ωB97M-V at 25 °C settles it for all methods. Every method's barrier is along the path that is lowest by ωB97M-V, which needn't be its own lowest. Rates are Eyring's, with no tunnelling or recrossing. The continuum is that of pure water at 25 °C at every temperature, which is a rough stand-in for a hot or concentrated bath, and its own entropy is counted in the energy. Bringing molecules together costs a gas's entropy here, so a barrier from the separate reactants probably grows too fast with temperature, by roughly 15 kJ/mol in 100 K, and these rates give no reliable activation energy."}, "known_errors": "These calculations missed their check against measurements, in every method. On 31 measured rates of molecules in water, ωB97M-V's barriers are 13 kJ/mol (17%) off on average, which is over a hundredfold in rate. It orders 49 of 53 clearly different pairs of molecules' rates rightly, but its differences are about as far off as the measured ones are large. Against 19 etch rates of Si, Ge and their compounds, each taken as one site's barrier, it's 27 kJ/mol (30%) off, and orders only 16 of 21 clear pairs rightly, so it doesn't predict selectivities. Its 22 activation energies are 30 kJ/mol (51%) too low on average. No molecule tested an oxidation, fluoride's attack on Si, or any bond of Si or Ge but Si–O, and nothing tested HfO₂, ZrO₂, a low-k film or any III–V compound but AlN. For bonds of Ge, ωB97M-V rightly makes SiGe slower than Si in TMAH, but with a barrier 40 kJ/mol (46%) too high. That of Ge in H₂O₂ is 57 (83%) too high, which wrongly makes it slower than Si there, though it really etches far faster. In our own tests, three new searches in place of the one, with an earlier and less thorough way of following them up, moved 102 barriers by 4 kJ/mol (6%) on average, 13 of them by over 10, and by at most 26. Converging and vibrating the structures again in a triple-zeta basis on every atom moved 21 smaller cases' barriers by 1.2 kJ/mol (1.4%) on average, and by at most 4. The forces leave out the grid's response. Adding it, on a finer grid, moved 34 structures' free energies by 0.3 kJ/mol on average (0.4% of a typical barrier), and by at most 3.", "separate_reactants": {"about": "The zero of every level is the cluster alone at 1 mol/L, and the etchant together with its waters at 1 mol/L, each in the continuum.", "cluster": {"centre": "Ge2", "centre's_charge": 0.85, "centre's_neighbours": [{"atoms": "Ge2–Si5", "group": "SiH₃, which leaves", "length_ang": 2.409, "bond_order": 0.93, "charge": 0.41}, {"atoms": "Ge2–O1", "group": "OH", "length_ang": 1.83, "bond_order": 0.74, "charge": -0.89, "hydrogen_bonds_accepted": 0, "angle_from_the_leaving_atom": 109}, {"atoms": "Ge2–O3", "group": "OH", "length_ang": 1.83, "bond_order": 0.74, "charge": -0.89, "hydrogen_bonds_accepted": 0, "angle_from_the_leaving_atom": 110}, {"atoms": "Ge2–Si4", "group": "SiH₃", "length_ang": 2.398, "bond_order": 0.96, "charge": 0.44, "angle_from_the_leaving_atom": 123}], "highest_filled_eV": -9.511, "lowest_empty_eV": 0.824}, "etchant_with_its_waters": {"molecules": "HF₂⁻ + 6 H₂O", "highest_filled_eV": -11.17}}, "mechanism": "associative: the centre takes a new group, and the bond breaks afterwards", "lowest_path_found": [{"point": "the reactants' complex", "molecules": "GeSi₂H₈O₂ + HF₂⁻ + 6 H₂O", "free_energy_at_25_C_kJ_per_mol": {"ωB97M-V": 18.1, "PBE0-D3(BJ)": 10.1, "r²SCAN-D4": 13.2, "LC-ωPBE-D3(BJ)": 15.4, "ωB97M-V in C-PCM": 9.8}, "energy_without_thermal_terms_by_ωB97M-V_kJ_per_mol": -41.2, "centre": "Ge2", "centre's_charge": 0.82, "centre's_neighbours": [{"atoms": "Ge2–Si5", "group": "SiH₃, which leaves", "length_ang": 2.402, "bond_order": 0.95, "charge": 0.43}, {"atoms": "Ge2–O1", "group": "OH", "length_ang": 1.828, "bond_order": 0.74, "charge": -0.86, "hydrogen_bonds_accepted": 1, "angle_from_the_leaving_atom": 103}, {"atoms": "Ge2–O3", "group": "OH", "length_ang": 1.826, "bond_order": 0.75, "charge": -0.86, "hydrogen_bonds_accepted": 1, "angle_from_the_leaving_atom": 110}, {"atoms": "Ge2–Si4", "group": "SiH₃", "length_ang": 2.402, "bond_order": 0.95, "charge": 0.43, "angle_from_the_leaving_atom": 123}]}, {"point": "held point 1", "what": "No lower saddle was found for this part, in which Ge2–F6 forms. In its place this is the structure relaxed with Ge2–F6 held apart, from which DFT falls to the bonded side when it's let go.", "force_left_on_that_bond_eV_per_ang": 0.12, "free_energy_at_25_C_kJ_per_mol": {"ωB97M-V": 63.3, "PBE0-D3(BJ)": 60.4, "r²SCAN-D4": 61.9, "LC-ωPBE-D3(BJ)": 61.5, "ωB97M-V in C-PCM": 58.1}, "energy_without_thermal_terms_by_ωB97M-V_kJ_per_mol": 8.9, "centre": "Ge2", "centre's_charge": 0.86, "centre's_neighbours": [{"atoms": "Ge2–Si5", "group": "SiH₃, which leaves", "length_ang": 2.409, "bond_order": 0.94, "charge": 0.42}, {"atoms": "Ge2–O1", "group": "OH", "length_ang": 1.858, "bond_order": 0.66, "charge": -0.8, "hydrogen_bonds_accepted": 1, "angle_from_the_leaving_atom": 106}, {"atoms": "Ge2–O3", "group": "OH", "length_ang": 1.819, "bond_order": 0.75, "charge": -0.85, "hydrogen_bonds_accepted": 1, "angle_from_the_leaving_atom": 110}, {"atoms": "Ge2–Si4", "group": "SiH₃", "length_ang": 2.411, "bond_order": 0.93, "charge": 0.42, "angle_from_the_leaving_atom": 123}, {"atoms": "Ge2–F6", "group": "F", "length_ang": 3.366, "bond_order": 0, "charge": -0.73, "hydrogen_bonds_accepted": 2, "angle_from_the_leaving_atom": 84}]}, {"point": "intermediate 1", "what": "an adduct", "molecules": "GeSi₂H₈O₂F⁻ + HF + 6 H₂O", "free_energy_at_25_C_kJ_per_mol": {"ωB97M-V": 37.5, "PBE0-D3(BJ)": 41.2, "r²SCAN-D4": 35.6, "LC-ωPBE-D3(BJ)": 38.3, "ωB97M-V in C-PCM": 38.8}, "energy_without_thermal_terms_by_ωB97M-V_kJ_per_mol": -21.9, "centre": "Ge2", "centre's_charge": 0.85, "centre's_neighbours": [{"atoms": "Ge2–Si5", "group": "SiH₃, which leaves", "length_ang": 2.398, "bond_order": 0.94, "charge": 0.42}, {"atoms": "Ge2–O1", "group": "OH", "length_ang": 1.855, "bond_order": 0.67, "charge": -0.8, "hydrogen_bonds_accepted": 2, "angle_from_the_leaving_atom": 114}, {"atoms": "Ge2–O3", "group": "OH", "length_ang": 1.892, "bond_order": 0.62, "charge": -0.87, "hydrogen_bonds_accepted": 1, "angle_from_the_leaving_atom": 102}, {"atoms": "Ge2–Si4", "group": "SiH₃", "length_ang": 2.389, "bond_order": 0.94, "charge": 0.43, "angle_from_the_leaving_atom": 124}, {"atoms": "Ge2–F7", "group": "F", "length_ang": 2.288, "bond_order": 0.2, "charge": -0.67, "hydrogen_bonds_accepted": 2, "angle_from_the_leaving_atom": 86}]}, {"point": "saddle 1", "what": "Between the two ends of its descents, Ge2–Si5 breaks.", "unstable_mode_per_cm": "56i", "that_mode_mostly_changes": ["Ge2–Si5"], "free_energy_at_25_C_kJ_per_mol": {"ωB97M-V": 140.1, "PBE0-D3(BJ)": 131.0, "r²SCAN-D4": 133.6, "LC-ωPBE-D3(BJ)": 148.2, "ωB97M-V in C-PCM": 135.8}, "energy_without_thermal_terms_by_ωB97M-V_kJ_per_mol": 82.3, "centre": "Ge2", "centre's_charge": 1.33, "centre's_neighbours": [{"atoms": "Ge2–Si5", "group": "SiH₃, which leaves", "length_ang": 3.533, "bond_order": 0.12, "charge": -0.26}, {"atoms": "Ge2–O1", "group": "OH", "length_ang": 1.806, "bond_order": 0.73, "charge": -0.84, "hydrogen_bonds_accepted": 1, "angle_from_the_leaving_atom": 70}, {"atoms": "Ge2–O3", "group": "OH", "length_ang": 1.783, "bond_order": 0.79, "charge": -0.85, "hydrogen_bonds_accepted": 1, "angle_from_the_leaving_atom": 87}, {"atoms": "Ge2–Si4", "group": "SiH₃", "length_ang": 2.383, "bond_order": 0.92, "charge": 0.43, "angle_from_the_leaving_atom": 77}, {"atoms": "Ge2–F6", "group": "F", "length_ang": 1.807, "bond_order": 0.57, "charge": -0.61, "hydrogen_bonds_accepted": 0, "angle_from_the_leaving_atom": 165}]}, {"point": "intermediate 2", "what": "an intermediate with the bond broken and a new group on the centre", "molecules": "GeSiH₅O₂F + SiH₃⁻ + F⁻ + H₃O⁺ + 5 H₂O", "free_energy_at_25_C_kJ_per_mol": {"ωB97M-V": 134.1, "PBE0-D3(BJ)": 124.5, "r²SCAN-D4": 122.7, "LC-ωPBE-D3(BJ)": 140.4, "ωB97M-V in C-PCM": 135.4}, "energy_without_thermal_terms_by_ωB97M-V_kJ_per_mol": 79.8, "centre": "Ge2", "centre's_charge": 1.37, "centre's_neighbours": [{"atoms": "Ge2–Si5", "group": "SiH₃, which leaves", "length_ang": 4.408, "bond_order": 0, "charge": -0.27}, {"atoms": "Ge2–O1", "group": "OH", "length_ang": 1.782, "bond_order": 0.78, "charge": -0.85, "hydrogen_bonds_accepted": 1, "angle_from_the_leaving_atom": 41}, {"atoms": "Ge2–O3", "group": "OH", "length_ang": 1.785, "bond_order": 0.79, "charge": -0.86, "hydrogen_bonds_accepted": 1, "angle_from_the_leaving_atom": 119}, {"atoms": "Ge2–Si4", "group": "SiH₃", "length_ang": 2.393, "bond_order": 0.92, "charge": 0.43, "angle_from_the_leaving_atom": 79}, {"atoms": "Ge2–F6", "group": "F", "length_ang": 1.795, "bond_order": 0.59, "charge": -0.6, "hydrogen_bonds_accepted": 0, "angle_from_the_leaving_atom": 130}]}, {"point": "saddle 2", "what": "Between the two ends of its descents, H29 moves from O11 to O12 and H32 moves from O12 to Si5.", "unstable_mode_per_cm": "692i", "that_mode_mostly_changes": ["O11–H29", "O12–H29"], "free_energy_at_25_C_kJ_per_mol": {"ωB97M-V": 136.6, "PBE0-D3(BJ)": 127.7, "r²SCAN-D4": 124.0, "LC-ωPBE-D3(BJ)": 145.7, "ωB97M-V in C-PCM": 134.7}, "energy_without_thermal_terms_by_ωB97M-V_kJ_per_mol": 93.6, "centre": "Ge2", "centre's_charge": 1.35, "centre's_neighbours": [{"atoms": "Ge2–Si5", "group": "SiH₃, which leaves", "length_ang": 5.744, "bond_order": 0, "charge": -0.26}, {"atoms": "Ge2–O1", "group": "OH", "length_ang": 1.777, "bond_order": 0.83, "charge": -0.88, "hydrogen_bonds_accepted": 0, "angle_from_the_leaving_atom": 123}, {"atoms": "Ge2–O3", "group": "OH", "length_ang": 1.78, "bond_order": 0.8, "charge": -0.86, "hydrogen_bonds_accepted": 1, "angle_from_the_leaving_atom": 83}, {"atoms": "Ge2–Si4", "group": "SiH₃", "length_ang": 2.389, "bond_order": 0.93, "charge": 0.46, "angle_from_the_leaving_atom": 106}, {"atoms": "Ge2–F6", "group": "F", "length_ang": 1.816, "bond_order": 0.55, "charge": -0.58, "hydrogen_bonds_accepted": 1, "angle_from_the_leaving_atom": 24}], "other_changing_bonds": [{"atoms": "O11–H29", "length_ang": 1.224, "bond_order": 0.41}, {"atoms": "O12–H29", "length_ang": 1.198, "bond_order": 0.43}, {"atoms": "O12–H32", "length_ang": 1.033, "bond_order": 0.66}], "other_imaginary_modes_counted_as_real_per_cm": ["19i"]}, {"point": "the products' complex", "molecules": "GeSiH₅O₂F + SiH₄ + F⁻ + 6 H₂O", "free_energy_at_25_C_kJ_per_mol": {"ωB97M-V": -9.6, "PBE0-D3(BJ)": 8.3, "r²SCAN-D4": -4.7, "LC-ωPBE-D3(BJ)": -0.5, "ωB97M-V in C-PCM": -6.7}, "energy_without_thermal_terms_by_ωB97M-V_kJ_per_mol": -62.6, "centre": "Ge2", "centre's_charge": 1.35, "centre's_neighbours": [{"atoms": "Ge2–Si5", "group": "SiH₄, which leaves", "length_ang": 4.706, "bond_order": 0, "charge": 0.56}, {"atoms": "Ge2–O1", "group": "OH", "length_ang": 1.777, "bond_order": 0.83, "charge": -0.89, "hydrogen_bonds_accepted": 0}, {"atoms": "Ge2–O3", "group": "OH", "length_ang": 1.778, "bond_order": 0.82, "charge": -0.86, "hydrogen_bonds_accepted": 1}, {"atoms": "Ge2–Si4", "group": "SiH₃", "length_ang": 2.392, "bond_order": 0.93, "charge": 0.44}, {"atoms": "Ge2–F6", "group": "F", "length_ang": 1.815, "bond_order": 0.55, "charge": -0.59, "hydrogen_bonds_accepted": 1}]}], "barrier": {"at_25_C_kJ_per_mol": {"ωB97M-V": 140.1, "PBE0-D3(BJ)": 131.0, "r²SCAN-D4": 133.6, "LC-ωPBE-D3(BJ)": 148.2, "ωB97M-V in C-PCM": 135.8}, "range_over_the_methods_kJ_per_mol": 17.2, "that_range_as_percent_of_ωB97M-V's_barrier": 12, "by_ωB97M-V_it_runs": "from the separate reactants to saddle 1", "its_parts_by_ωB97M-V_kJ_per_mol": {"energy_in_a_vacuum": 35.4, "the_continuum": 46.9, "zero_point_energy": 2.9, "thermal_enthalpy": -0.9, "minus_T_times_entropy": 55.8}, "the_same_rise_by_the_structures'_B3LYP-D4_kJ_per_mol": 145.0}, "rates": [{"celsius": 25, "barrier_by_ωB97M-V_kJ_per_mol": 140.1, "log10_of_the_rate_per_second_with_1_mol_per_L_of_etchant": {"ωB97M-V": -11.8, "PBE0-D3(BJ)": -10.2, "r²SCAN-D4": -10.6, "LC-ωPBE-D3(BJ)": -13.2, "ωB97M-V in C-PCM": -11.0}, "log10_of_the_dilute_rate_constant_from_the_separate_reactants_by_ωB97M-V_L_per_mol_s": -11.8}, {"celsius": 80, "barrier_by_ωB97M-V_kJ_per_mol": 151.2, "log10_of_the_rate_per_second_with_1_mol_per_L_of_etchant": {"ωB97M-V": -9.5, "PBE0-D3(BJ)": -8.2, "r²SCAN-D4": -8.5, "LC-ωPBE-D3(BJ)": -10.7, "ωB97M-V in C-PCM": -8.9}}], "net_reaction": {"about": "That bond's reaction with the neutral reagent, between separate molecules in the continuum with no explicit water, each at 1 mol/L but for water, which is pure. Against eight measured equilibria, ωB97M-V's net reactions are 28 kJ/mol (109%) too favourable for the four in which HF replaces a borate's OH, and 6 (47%) off on average for the rest. Against the NBS tables (Wagman et al., J. Phys. Chem. Ref. Data 11, Suppl. 2, 1982), ωB97M-V in SMD hydrates a lone HF 14 kJ/mol (43%) too weakly, and a water 4 kJ/mol (16%) too strongly, which by itself makes the side with HF too high.", "smiles": "F + [OH][Ge]([OH])([SiH3])[SiH3] >> [OH][Ge]([OH])([F])[SiH3] + [SiH4]", "free_energy_at_25_C_kJ_per_mol": {"ωB97M-V": -73.9, "PBE0-D3(BJ)": -56.6, "r²SCAN-D4": -72.8, "LC-ωPBE-D3(BJ)": -64.5, "CCSD(T)": -65.0, "ωB97M-V in C-PCM": -73.4}, "energy_without_thermal_terms_by_ωB97M-V_kJ_per_mol": -66.2}, "other_saddles_or_held_points": {"about": "These are the structures' own B3LYP-D4 energies, with no thermal terms, above the reactants' complex. None is on the paths above.", "list": [{"between": ["the reactants' complex", "intermediate 2"], "is_a_saddle": true, "energy_kJ_per_mol": 155.9, "changing_bonds_ang": ["Ge–Si 3.44", "Ge–F 1.83"]}, {"between": ["the products' complex", "intermediate 1"], "is_a_saddle": true, "energy_kJ_per_mol": 171.1, "changing_bonds_ang": ["Ge–Si 3.17", "F–H 1.26", "O–H 1.11"]}]}, "starts_in_the_search": 7904, "series": ["Ge–SiH₃, with OH or SiH₃ on the centre, in which what changes is the number of SiH₃ groups on the centre", "Ge(SiH₃)–SiH₃, with H or OH on the centre, in which what changes is the number of OH groups on the centre", "Ge(SiH₃)–SiH₃, with OH or F on the centre, in which what changes is the number of F groups on the centre", "M(OH)₂ with two M′H₃ groups, one of which leaves, in which what changes is the elements M and M′", "Ge(SiH₃)(OH)₂–SiH₃ with each etchant"], "structures_ang": {"the separate cluster": ["O -0.869 -1.745 0.795", "Ge -0.064 -0.153 0.389", "O 0.074 0.758 1.970", "Si 2.197 -0.765 -0.128", "Si -1.464 1.079 -1.136", "H -1.830 -1.659 0.901", "H -0.764 1.171 2.234", "H 2.761 -1.532 1.010", "H 2.994 0.466 -0.354", "H 2.204 -1.599 -1.355", "H -0.835 2.392 -1.423", "H -1.609 0.303 -2.392", "H -2.795 1.282 -0.510"], "the reactants' complex": ["O -0.657 1.487 0.895", "Ge -0.328 2.039 -0.816", "O 0.319 0.584 -1.710", "Si -2.408 2.511 -1.921", "Si 1.412 3.672 -0.538", "F -1.786 -1.914 3.093", "F 0.414 -2.302 2.580", "O 0.346 -3.321 0.069", "O -1.341 -1.558 -1.213", "O 1.504 0.096 1.911", "O -2.608 -0.445 1.022", "O 2.676 -0.146 -0.575", "O 2.753 -2.867 -1.090", "H -1.404 0.842 0.946", "H 1.209 0.309 -1.356", "H -3.284 1.316 -1.826", "H -3.063 3.666 -1.259", "H -2.150 2.833 -3.346", "H 1.961 4.036 -1.867", "H 0.849 4.879 0.116", "H 2.484 3.095 0.311", "H -0.736 -2.105 2.862", "H 0.388 -2.977 0.989", "H -0.270 -2.704 -0.400", "H -1.873 -1.200 -0.468", "H -0.736 -0.813 -1.448", "H 0.720 0.608 1.596", "H 1.138 -0.779 2.172", "H -2.401 -0.991 1.818", "H -3.546 -0.212 1.089", "H 2.775 -1.110 -0.756", "H 2.329 -0.096 0.351", "H 1.888 -3.086 -0.648", "H 3.425 -3.348 -0.584"], "held point 1": ["O 0.644 -3.217 -2.140", "Ge 1.132 -1.784 -1.064", "O -0.400 -1.792 -0.085", "Si 1.270 0.190 -2.443", "Si 2.964 -2.563 0.292", "F 1.632 1.111 0.579", "F -1.676 -3.650 -2.822", "O -2.436 1.996 -0.076", "O -1.973 1.404 2.593", "O -0.565 3.756 2.805", "O 0.095 3.119 0.100", "O -2.437 -0.488 -1.327", "O 0.177 -0.257 2.072", "H -0.741 -3.456 -2.547", "H -0.262 -1.306 0.770", "H 0.173 1.124 -2.110", "H 2.595 0.833 -2.286", "H 1.120 -0.249 -3.857", "H 3.327 -1.539 1.301", "H 2.546 -3.817 0.966", "H 4.127 -2.832 -0.591", "H -2.411 1.133 -0.552", "H -1.217 0.777 2.494", "H -1.522 2.368 -0.136", "H -2.254 1.574 1.661", "H 1.242 -3.353 -2.893", "H -1.117 2.933 2.820", "H -1.196 4.482 2.921", "H -0.081 3.470 0.999", "H 0.712 2.344 0.256", "H -3.263 -0.951 -1.122", "H 0.820 0.308 1.510", "H 0.706 -0.659 2.776", "H -1.730 -1.006 -0.864"], "intermediate 1": ["O -0.889 -0.318 0.018", "Ge 0.657 -1.125 -0.614", "O 0.160 -2.837 0.019", "Si 2.633 -0.811 0.691", "Si 0.668 -1.458 -2.989", "F 0.233 1.400 3.318", "F 1.156 1.058 -1.082", "O -0.824 2.238 -2.437", "O -2.600 0.082 -2.271", "O 0.166 -2.933 2.717", "O -1.595 3.693 -0.150", "O -1.033 -0.510 2.670", "O 0.728 2.750 0.918", "H -1.057 -0.446 1.672", "H -0.661 -3.162 -0.383", "H 3.742 -0.414 -0.213", "H 2.418 0.252 1.701", "H 3.022 -2.064 1.390", "H 0.377 -0.219 -3.745", "H 2.025 -1.943 -3.362", "H -0.318 -2.509 -3.353", "H -0.800 0.640 -0.118", "H -0.045 1.798 -2.015", "H -1.173 2.811 -1.718", "H -2.223 -0.283 -1.448", "H -2.021 0.865 -2.429", "H 0.136 -2.996 1.723", "H -0.408 -3.644 3.037", "H -0.789 3.362 0.327", "H -2.341 3.248 0.279", "H -0.583 -1.382 2.834", "H -0.307 0.532 3.057", "H 0.595 2.236 1.740", "H 0.952 2.090 0.215"], "saddle 1": ["O 2.083 -0.305 -1.238", "Ge 2.194 0.384 0.428", "O 0.666 1.096 1.013", "Si 3.388 -0.791 2.122", "Si 0.588 -2.761 0.536", "F 3.117 1.860 -0.055", "F -0.924 2.495 -0.454", "O -0.296 2.992 -2.945", "O 0.318 0.314 -3.266", "O -0.860 -0.250 2.813", "O -1.686 -1.004 -2.019", "O -3.294 -0.016 1.693", "O -2.735 0.896 -0.652", "H 1.733 -1.213 -1.070", "H 0.118 1.637 0.372", "H 2.405 -1.266 3.119", "H 4.093 -1.910 1.460", "H 4.362 0.135 2.756", "H 0.014 -2.743 1.952", "H -0.758 -2.896 -0.181", "H 0.956 -4.238 0.509", "H -1.965 1.610 -0.554", "H 0.494 3.552 -2.973", "H -0.505 2.883 -1.980", "H 0.113 1.278 -3.223", "H 1.005 0.179 -2.573", "H -0.292 0.265 2.186", "H -0.593 -1.175 2.658", "H -1.253 -1.633 -1.411", "H -0.943 -0.549 -2.507", "H -2.417 -0.101 2.163", "H -3.815 0.609 2.221", "H -2.340 0.110 -1.185", "H -2.973 0.551 0.281"], "intermediate 2": ["O 0.581 -1.020 -0.767", "Ge 2.070 -0.052 -0.623", "O 1.670 1.680 -0.791", "Si 3.550 -0.582 1.181", "Si -0.511 -2.578 1.905", "F 2.859 -0.424 -2.192", "F -0.740 2.198 -1.544", "O -1.482 -1.405 -2.535", "O 1.495 2.733 1.738", "O -1.549 1.074 -3.770", "O -2.066 1.339 0.299", "O -0.427 0.851 2.214", "O -3.027 -0.972 -0.354", "H 0.291 -1.403 0.125", "H 0.741 1.853 -1.131", "H 4.781 0.225 1.015", "H 3.836 -2.030 1.081", "H 2.847 -0.250 2.439", "H -0.080 -4.028 1.743", "H -0.571 -2.543 3.425", "H -2.007 -2.791 1.660", "H -1.501 1.708 -0.512", "H -1.555 -0.563 -3.045", "H -0.665 -1.287 -1.995", "H 1.654 2.452 0.804", "H 2.358 2.665 2.175", "H -2.442 1.400 -3.956", "H -1.262 1.556 -2.951", "H -1.413 1.163 1.074", "H -2.459 0.430 0.037", "H 0.349 1.457 2.109", "H -0.111 -0.060 2.016", "H -2.524 -1.192 -1.186", "H -2.690 -1.600 0.312"], "saddle 2": ["O 2.086 -0.100 -2.679", "Ge 2.241 0.079 -0.918", "O 1.534 1.616 -0.362", "Si 4.412 -0.381 -0.036", "Si -1.530 -2.143 2.802", "F 1.080 -1.156 -0.266", "F -0.716 2.222 -1.390", "O -1.053 -1.772 -2.017", "O 1.209 1.804 2.320", "O -0.467 0.580 -3.344", "O -2.399 1.397 0.299", "O -1.354 1.091 2.462", "O -3.116 -1.090 -0.368", "H 1.187 0.158 -3.012", "H 0.647 1.855 -0.785", "H 5.333 0.652 -0.559", "H 4.790 -1.735 -0.496", "H 4.296 -0.315 1.437", "H -0.378 -3.066 2.418", "H -2.000 -2.912 4.032", "H -2.556 -2.740 1.829", "H -1.727 1.724 -0.388", "H -0.928 -0.980 -2.590", "H -0.305 -1.716 -1.393", "H 1.360 2.722 2.592", "H 1.376 1.787 1.342", "H -0.743 0.948 -4.196", "H -0.631 1.284 -2.650", "H -1.847 1.259 1.383", "H -2.686 0.479 0.016", "H -0.389 1.366 2.430", "H -1.365 0.072 2.633", "H -2.394 -1.377 -0.987", "H -2.965 -1.616 0.440"], "the products' complex": ["O 2.375 1.713 -1.666", "Ge 1.930 0.607 -0.348", "O 0.728 1.341 0.736", "Si 3.804 -0.378 0.765", "Si 1.443 -3.557 1.791", "F 0.997 -0.687 -1.214", "F -1.151 2.651 -0.416", "O -1.170 -1.997 0.069", "O 0.606 3.731 -2.009", "O -1.831 1.120 -2.541", "O -3.114 1.332 0.836", "O -1.149 -0.172 2.144", "O -3.317 -0.762 -1.050", "H 1.716 2.446 -1.821", "H 0.004 1.862 0.264", "H 4.773 0.712 1.016", "H 4.367 -1.409 -0.134", "H 3.319 -0.965 2.033", "H 0.425 -4.615 1.589", "H 1.888 -3.030 0.479", "H 2.613 -4.136 2.499", "H -2.431 1.882 0.380", "H -0.420 -1.650 -0.449", "H -1.164 -1.431 0.881", "H 0.228 3.735 -2.902", "H -0.122 3.393 -1.421", "H -2.400 0.434 -2.137", "H -1.571 1.687 -1.780", "H -1.915 0.351 1.810", "H -3.332 0.632 0.184", "H -0.379 0.311 1.767", "H 0.877 -2.459 2.608", "H -2.587 -1.326 -0.681", "H -4.039 -1.364 -1.282"]}, "run_times": ["search by a learned potential (OrbMol-v2) plus a model of solvation (34 atoms): 693 s on 32 vCPUs (AMD EPYC).", "convergence of saddles, with the descents to their ends, by B3LYP-D4 in C-PCM water, in PySCF, 5 runs (34 atoms): 832 to 2,696 s each on 16 vCPUs (AMD EPYC).", "relaxation of the lowest candidates by B3LYP-D4 in C-PCM water, in PySCF, 4 runs (34 atoms): 704 to 974 s each on 16 vCPUs (AMD EPYC, Intel Xeon).", "vibrations by B3LYP-D4 in C-PCM water, in PySCF, 7 runs (34 atoms): 1,026 to 1,937 s each on 32 vCPUs (AMD EPYC, Intel Xeon).", "def2-TZVPD single points in PySCF, in four functionals in SMD water, and in ωB97M-V also in C-PCM and a vacuum, 9 runs (34 atoms): 924 to 1,307 s each on 8 vCPUs (AMD EPYC, Intel Xeon).", "search by a learned potential (OrbMol-v2) plus a model of solvation, 2 runs (13 to 21 atoms): 35 to 1,103 s each on 16 vCPUs (AMD EPYC).", "relaxation of the lowest candidates by B3LYP-D4 in C-PCM water, in PySCF, 5 runs (2 to 21 atoms): 12 to 281 s each on 4 vCPUs (AMD EPYC, Intel Xeon).", "vibrations by B3LYP-D4 in C-PCM water, in PySCF, 2 runs (13 to 21 atoms): 110 to 340 s each on 16 vCPUs (AMD EPYC, Intel Xeon).", "search by a learned potential (OrbMol-v2) plus a model of solvation, 3 runs (2 to 10 atoms): 11 to 65 s each on 4 vCPUs (AMD EPYC).", "vibrations by B3LYP-D4 in C-PCM water, in PySCF, 3 runs (2 to 10 atoms): 7 to 150 s each on 4 vCPUs (AMD EPYC).", "def2-TZVPD single points in PySCF, in four functionals in SMD water, and in ωB97M-V also in C-PCM and a vacuum, 5 runs (2 to 21 atoms): 11 to 374 s each on 4 vCPUs (AMD EPYC)."]}